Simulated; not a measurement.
{"material": "amorphous SiO₂/largely crystalline HfO₂ with an oxide layer of 75% Ta and 25% Sr", "family": "dipole layers between amorphous silica and largely crystalline hafnia", "design": {"dopant": "Ta", "codopant": "Sr", "share": 25}, "added_cations_1e14_per_cm2": {"Sr": 1.81, "Ta": 5.44}, "method": "Learned potentials made this structure. NEP89 quenched the two films, and PET-MAD relaxed them, and then, with every mass set to 25 u, melted the middle of the stack at 5000 K, held it at 3200 K for 4.5 ps, cooled it to 1400 K in 9 ps and then to 100 K, and relaxed it. r²SCAN at 500 eV (PAW, Γ point, dipole correction) then relaxed it for up to 12 steps, towards 0.12 eV/Å. Atoms tagged 0 stayed where the potentials put them, and those tagged 2 moved as one body. The undoped stacks' and crystalline oxides' values were calculated beforehand in the DFT code, with the same PAW files. A threshold shift is the vacuum step of a blank, which is the same stack with a layer of HfO₂, less this stack's.", "check_against_measurements": "This method missed its check: for six elements, differences between mean shifts were 0.32 V off, where 0.25 was allowed and predicting no change gives 0.44. That supports a large change's direction, and not its size. The other quantities are unchecked. Measured with Sr alone, in other stacks: the most negative of five caps of unknown dose (Kirsch et al., Applied Physics Letters, 2008), whose shifts were 0.25 to 0.6 V in size (Sivasubramani et al., VLSI Symposium 2007).", "limits": "There is no silicon channel, gate metal or fixed charge, and the layer was put at the interface by hand. The potentials have no explicit long-range electrostatics. PET-MAD's energies favour large dipoles more than r²SCAN's do, so it probably exaggerates differences between layers. The slab's free faces can set its gap. The melt's height is fixed by an assumed volume for each oxide, which the added thickness mostly repeats.", "note": "This is one small glass. Its step scatters from glass to glass by 0.6 to 1.2 V, depending on the layer, so only the mean of many is a prediction. A state's shares are as the DFT code divides it among the atoms, and another division would give other shares.", "zero_of_the_shifts": "The blank only adds HfO₂ to HfO₂, which should shift nothing, yet its vacuum step lies 0.26 ± 0.05 V from that of the stack with no layer, for an unknown cause. So the zero of these shifts is unsure by about that much, and those from the blank were mostly more negative than the measured ones.", "threshold_shift_of_all_cells_V": {"mean": -0.465, "standard_error": 0.065, "cells": 127, "mean_from_the_stack_with_no_layer": -0.205}, "r2SCAN": {"vacuum_step_hafnia_less_silica_eV": -0.742, "slab_gap_eV": 3.471, "highest_filled_state_shares": {"O": 0.94, "Si": 0.0, "Hf": 0.06, "Sr": 0.0, "Ta": 0.0}, "lowest_empty_state_shares": {"O": 0.37, "Si": 0.01, "Hf": 0.13, "Sr": 0.0, "Ta": 0.48}, "threshold_shift_V": -1.202, "largest_force_left_eV_per_angstrom": 0.271, "dopants": {"Sr": {"effective_coordination_number": 6.32, "oxygen_bond_angstrom": 2.621, "share_of_its_oxygens_on_Si": 0.29, "share_of_its_oxygens_on_Hf": 0.57}, "Ta": {"effective_coordination_number": 4.63, "oxygen_bond_angstrom": 1.923, "share_of_its_oxygens_on_Si": 0.22, "share_of_its_oxygens_on_Hf": 0.63}}, "Si_O_Si_bridges": 44, "oxygens_on_one_Si": 8, "O_O_bonds": 0}, "structure_from_the_learned_potentials": {"cell_angstrom": [10.5, 10.5, 30.0], "elements": "O O O O O Si Si O Si Si Si Si O O O O O O Si O O O Si O Si Si O Si Si O O O O O O Si O O O O Si O O O O Si Si Si O O O Si Si Si O O O O O O O Si O O O Si O O Si Si O O Hf Hf O Hf Hf O Hf O O O O O Hf O O O O Hf O O Hf Hf Hf Hf Hf O Hf O O Hf Hf O O O O O O O O Hf O O Hf O Hf O O O O O Hf O O Hf O O O O O Hf O O O O Hf O Hf O O O Hf O O O Sr O O Sr O Ta O O Ta O Ta O Ta O O O Ta O O Ta O O O", "tags": "1110001010101101001111000100110001011100111010110101001111011100011100002121211222111211111221211111222121112222222222212111111221222111211212221111111111111111111111111", "positions_angstrom": [[7.654, 0.509, 10.213], [1.378, 7.886, 9.894], [7.624, 9.926, 12.763], [3.056, 2.138, 5.466], [9.836, 2.84, 7.758], [6.588, 8.017, 8.715], [9.7, 8.108, 11.615], [6.633, 6.939, 7.511], [2.901, 8.231, 9.533], [5.746, 5.693, 7.023], [4.698, 4.02, 11.326], [9.728, 3.36, 6.204], [9.465, 9.328, 10.581], [1.645, 1.411, 14.389], [7.892, 8.933, 8.561], [1.689, 0.864, 11.928], [4.562, 0.267, 6.633], [6.863, 2.815, 7.698], [5.204, 7.215, 11.274], [0.618, 3.27, 12.032], [5.248, 3.596, 12.821], [6.415, 7.435, 10.209], [1.737, 2.535, 6.299], [1.404, 1.349, 7.376], [3.181, 6.99, 6.879], [0.701, 6.416, 10.082], [0.522, 5.616, 8.708], [4.098, 9.515, 7.5], [7.9, 0.707, 11.82], [2.647, 9.577, 13.602], [2.936, 9.624, 8.651], [5.341, 8.984, 8.389], [10.031, 4.957, 6.329], [9.422, 1.3, 11.971], [1.696, 6.51, 6.477], [0.4, 1.753, 11.475], [3.895, 8.08, 10.818], [1.621, 7.148, 14.216], [3.284, 7.019, 8.513], [5.412, 4.876, 8.384], [2.578, 0.683, 13.286], [0.484, 1.737, 9.866], [4.898, 5.623, 11.295], [1.871, 3.975, 7.068], [3.132, 3.633, 11.367], [6.883, 3.196, 6.104], [1.845, 4.311, 12.08], [2.447, 5.842, 14.748], [3.531, 8.483, 6.377], [2.17, 4.702, 13.632], [0.426, 2.668, 5.344], [1.31, 8.667, 13.767], [5.512, 3.273, 8.499], [0.095, 1.511, 8.331], [9.765, 6.756, 10.718], [5.714, 7.7, 12.753], [1.544, 5.624, 11.204], [0.541, 8.573, 12.374], [6.562, 4.777, 5.974], [4.129, 1.195, 13.16], [6.667, 1.677, 12.165], [8.653, 10.055, 9.378], [9.449, 0.382, 8.233], [4.343, 6.039, 6.298], [8.344, 2.953, 5.496], [5.534, 2.016, 13.244], [5.376, 3.14, 10.125], [4.022, 6.234, 15.005], [0.892, 5.282, 7.169], [4.426, 1.811, 6.257], [4.299, 2.592, 7.68], [5.72, 2.302, 5.409], [7.366, 1.787, 24.226], [0.329, 2.687, 20.58], [2.113, 0.643, 24.646], [2.104, 0.17, 19.257], [3.865, 1.794, 24.226], [0.165, 4.109, 19.052], [9.072, 0.217, 19.292], [2.11, 5.897, 24.654], [0.362, 3.047, 22.647], [9.113, 8.337, 24.595], [5.59, 6.894, 20.317], [0.364, 3.071, 16.249], [3.835, 2.767, 20.55], [5.618, 0.643, 24.649], [2.148, 6.89, 20.595], [6.273, 2.074, 14.665], [2.076, 4.183, 20.994], [7.284, 2.737, 20.584], [5.892, 1.389, 17.154], [0.36, 5.572, 22.839], [3.861, 7.047, 24.224], [3.749, 6.986, 16.915], [9.114, 9.705, 23.117], [6.014, 5.578, 18.958], [7.504, 8.042, 16.972], [5.473, 4.184, 20.716], [0.347, 8.043, 20.533], [9.262, 6.765, 20.874], [9.111, 5.895, 24.656], [0.362, 1.79, 24.227], [5.614, 9.708, 23.121], [5.371, 9.549, 20.928], [5.613, 5.899, 24.653], [3.882, 9.145, 18.818], [9.122, 0.654, 17.069], [7.976, 6.36, 18.295], [7.365, 0.322, 22.828], [5.612, 3.085, 24.601], [9.114, 3.082, 24.609], [2.112, 9.711, 23.117], [2.11, 8.338, 24.589], [0.362, 8.298, 22.637], [7.364, 7.044, 24.226], [0.362, 0.325, 22.831], [9.112, 4.454, 23.134], [7.372, 3.045, 22.648], [5.609, 8.339, 24.595], [9.084, 1.68, 20.815], [3.864, 8.299, 22.637], [9.196, 4.157, 21.076], [1.97, 5.288, 19.322], [2.048, 9.445, 20.878], [3.687, 2.821, 15.788], [5.645, 0.038, 19.231], [1.324, 0.31, 16.969], [7.368, 8.294, 22.639], [3.862, 5.571, 22.84], [3.205, 3.615, 18.753], [3.866, 0.325, 22.833], [5.613, 4.459, 23.131], [2.115, 3.084, 24.601], [5.711, 7.08, 17.258], [9.392, 9.501, 20.859], [3.849, 1.215, 18.757], [0.361, 7.046, 24.223], [7.582, 4.236, 19.26], [3.998, 8.001, 20.509], [9.112, 0.638, 24.647], [0.353, 1.232, 19.146], [7.365, 5.571, 22.84], [2.11, 4.458, 23.13], [3.865, 3.047, 22.644], [3.703, 6.17, 18.676], [0.418, 9.225, 18.77], [9.941, 5.228, 16.402], [2.169, 1.605, 20.744], [7.365, 1.255, 19.182], [6.044, 4.754, 15.038], [8.698, 7.633, 12.799], [0.226, 1.413, 15.679], [9.047, 1.478, 14.734], [7.274, 9.367, 18.451], [0.582, 9.004, 16.818], [0.283, 6.496, 18.854], [4.408, 2.692, 17.368], [2.227, 8.242, 16.745], [7.629, 1.661, 16.076], [5.504, 1.639, 20.645], [2.009, 5.625, 16.307], [7.106, 9.355, 15.398], [9.205, 5.465, 19.603], [7.433, 6.838, 15.033], [5.409, 4.305, 17.404], [7.222, 8.305, 13.786], [0.378, 9.416, 14.896], [9.55, 7.89, 16.701], [7.946, 3.401, 16.358]]}, "structure_after_r2SCAN": {"cell_angstrom": [10.5, 10.5, 30.0], "elements": "O O O O O Si Si O Si Si Si Si O O O O O O Si O O O Si O Si Si O Si Si O O O O O O Si O O O O Si O O O O Si Si Si O O O Si Si Si O O O O O O O Si O O O Si O O Si Si O O Hf Hf O Hf Hf O Hf O O O O O Hf O O O O Hf O O Hf Hf Hf Hf Hf O Hf O O Hf Hf O O O O O O O O Hf O O Hf O Hf O O O O O Hf O O Hf O O O O O Hf O O O O Hf O Hf O O O Hf O O O Sr O O Sr O Ta O O Ta O Ta O Ta O O O Ta O O Ta O O O", "tags": "1110001010101101001111000100110001011100111010110101001111011100011100002121211222111211111221211111222121112222222222212111111221222111211212221111111111111111111111111", "positions_angstrom": [[7.683, 0.569, 10.206], [1.353, 7.894, 9.85], [7.591, 9.914, 12.67], [3.056, 2.138, 5.466], [9.836, 2.84, 7.758], [6.588, 8.017, 8.715], [9.718, 8.137, 11.608], [6.633, 6.939, 7.511], [2.88, 8.233, 9.524], [5.746, 5.693, 7.023], [4.671, 4.022, 11.334], [9.728, 3.36, 6.204], [9.449, 9.334, 10.561], [1.645, 1.529, 14.301], [7.892, 8.933, 8.561], [1.762, 0.933, 11.875], [4.562, 0.267, 6.633], [6.863, 2.815, 7.698], [5.163, 7.206, 11.238], [0.596, 3.313, 12.041], [5.282, 3.634, 12.809], [6.395, 7.428, 10.199], [1.737, 2.535, 6.299], [1.404, 1.349, 7.376], [3.181, 6.99, 6.879], [0.693, 6.425, 10.078], [0.522, 5.616, 8.708], [4.098, 9.515, 7.5], [7.935, 0.742, 11.821], [2.617, 9.65, 13.625], [2.936, 9.624, 8.651], [5.341, 8.984, 8.389], [10.031, 4.957, 6.329], [9.48, 1.276, 11.996], [1.696, 6.51, 6.477], [0.434, 1.79, 11.47], [3.868, 8.093, 10.807], [1.413, 7.261, 14.256], [3.284, 7.019, 8.513], [5.412, 4.876, 8.384], [2.614, 0.753, 13.258], [0.477, 1.775, 9.859], [4.839, 5.625, 11.245], [1.871, 3.975, 7.068], [3.109, 3.647, 11.471], [6.883, 3.196, 6.104], [1.817, 4.37, 12.134], [2.247, 5.977, 14.845], [3.531, 8.483, 6.377], [2.059, 4.851, 13.67], [0.426, 2.668, 5.344], [1.245, 8.776, 13.734], [5.512, 3.273, 8.499], [0.095, 1.511, 8.331], [9.765, 6.769, 10.727], [5.668, 7.676, 12.713], [1.555, 5.646, 11.187], [0.587, 8.65, 12.285], [6.562, 4.777, 5.974], [4.182, 1.225, 13.171], [6.74, 1.736, 12.218], [8.641, 10.07, 9.375], [9.449, 0.382, 8.233], [4.343, 6.039, 6.298], [8.344, 2.953, 5.496], [5.584, 2.069, 13.281], [5.33, 3.136, 10.124], [3.787, 6.47, 15.087], [0.892, 5.282, 7.169], [4.426, 1.811, 6.257], [4.299, 2.592, 7.68], [5.72, 2.302, 5.409], [7.174, 1.843, 23.984], [0.108, 2.807, 20.356], [1.921, 0.7, 24.404], [1.789, 0.336, 19.034], [3.674, 1.85, 23.984], [-0.045, 4.21, 18.808], [8.89, 0.237, 19.115], [1.918, 5.953, 24.412], [0.171, 3.103, 22.405], [8.921, 8.393, 24.353], [5.43, 6.93, 20.207], [0.277, 3.12, 16.139], [3.643, 2.804, 20.321], [5.426, 0.699, 24.407], [1.998, 6.964, 20.284], [6.274, 2.162, 14.72], [1.883, 4.272, 20.71], [7.116, 2.78, 20.315], [5.53, 1.262, 16.953], [0.169, 5.628, 22.597], [3.669, 7.103, 23.981], [3.638, 7.381, 16.975], [8.922, 9.761, 22.875], [5.816, 5.624, 18.824], [7.349, 8.043, 16.839], [5.239, 4.222, 20.522], [0.188, 8.09, 20.319], [9.092, 6.838, 20.732], [8.919, 5.951, 24.414], [0.171, 1.846, 23.984], [5.423, 9.764, 22.878], [5.114, 9.656, 20.64], [5.421, 5.955, 24.411], [4.018, 8.968, 18.36], [9.15, 0.375, 16.886], [7.812, 6.434, 18.146], [7.174, 0.378, 22.586], [5.421, 3.142, 24.358], [8.922, 3.138, 24.367], [1.92, 9.767, 22.875], [1.918, 8.394, 24.347], [0.17, 8.354, 22.394], [7.172, 7.1, 23.984], [0.17, 0.381, 22.589], [8.921, 4.51, 22.892], [7.181, 3.101, 22.405], [5.418, 8.396, 24.353], [8.834, 1.714, 20.602], [3.672, 8.355, 22.395], [9.038, 4.202, 20.854], [1.784, 5.36, 18.997], [1.917, 9.5, 20.574], [3.682, 3.134, 15.507], [5.47, 0.096, 18.883], [1.254, 0.433, 16.863], [7.176, 8.35, 22.397], [3.67, 5.628, 22.598], [2.97, 3.598, 18.5], [3.675, 0.381, 22.591], [5.421, 4.516, 22.889], [1.923, 3.141, 24.359], [5.615, 7.014, 17.083], [9.193, 9.549, 20.682], [3.586, 1.176, 18.561], [0.17, 7.102, 23.981], [7.396, 4.354, 19.14], [3.861, 8.059, 20.292], [8.92, 0.694, 24.405], [0.09, 1.384, 18.927], [7.173, 5.627, 22.597], [1.918, 4.514, 22.888], [3.673, 3.103, 22.402], [3.611, 6.17, 18.474], [0.134, 9.35, 18.628], [9.731, 5.242, 16.238], [1.928, 1.703, 20.541], [7.293, 1.444, 18.632], [5.71, 4.893, 15.053], [8.756, 7.679, 12.827], [0.176, 1.471, 15.545], [8.898, 1.541, 14.782], [7.136, 9.426, 18.286], [0.242, 9.151, 16.676], [0.071, 6.607, 18.687], [4.177, 2.708, 17.146], [1.869, 8.345, 16.741], [7.522, 1.619, 16.196], [5.383, 1.698, 20.252], [1.726, 5.685, 16.353], [6.938, 9.359, 15.284], [9.03, 5.569, 19.436], [7.353, 6.825, 14.941], [5.335, 4.146, 17.393], [7.183, 8.307, 13.705], [0.241, 9.602, 14.747], [9.36, 7.898, 16.498], [7.894, 3.31, 16.538]]}, "run_times": ["melt and quench of 2 cells with the learned potential PET-MAD, 64 runs (169 atoms): 2,132 to 3,980 s each on 4 vCPUs (AMD EPYC, Intel Xeon).", "r²SCAN relaxation, 128 runs (169 atoms): 130 to 752 s each on 16 vCPUs (AMD EPYC, Intel Xeon).", "HSE06 single point, 4 runs (169 atoms): 419 to 652 s each on 16 vCPUs (AMD EPYC)."]}